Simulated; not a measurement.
{"formula": "Cr4GaAl", "space_group": "Cmmm", "property": "Bader charges", "method": {"name": "r²SCAN, with Bader's analysis of the density", "program": "our DFT code", "known_error": "In our tests on over 100 crystals, our DFT code's and VASP's mean charges of an element differed by 0.01 e in the median, and by about 0.3 e at most, in perchlorates, where our DFT code's match a calculation with all the electrons."}, "notes": ["A Bader charge is not an oxidation state: in a salt it's usually smaller, and in an alloy it also counts how the atoms share the space.", "Our own script averages the atoms' charges, and gives any maximum of the density on a bond between two like atoms of a non-metal or metalloid to those atoms.", "Electrons between the atoms, as in an electride, count as an atom's unless the density has a maximum there.", "The remaining notes are on the crystal's structure and ground state.", "r²SCAN puts the magnetic metals Cr, Fe and Co too low in energy beside many of their compounds, so one that has been made can seem unstable, most of all where that element is among its competing phases.", "r²SCAN can give a metal moments that are too large, or that the real one lacks, and can choose the wrong order."], "structure": {"cell": {"a": 4.27, "b": 8.842, "c": 4.27}, "sites": [["Cr", "4i", 0, 0.3265, 0], ["Cr", "4j", 0, 0.1741, 0.5], ["Ga", "2a", 0, 0, 0], ["Al", "2c", 0.5, 0, 0.5]], "relaxed_in": "r²SCAN", "starting_structure": "a calculated one from the Alexandria database"}, "values": {"mean_charges_e": {"Cr": 0.02, "Ga": -0.6, "Al": 0.5}, "mean_basin_volumes_Å3": {"Cr": 13.2, "Ga": 15.9, "Al": 11.7}}, "ground_state": {"method": "r²SCAN", "program": "our DFT code", "energy_above_hull_meV_per_atom": 23, "magnetic_order": "antiferromagnetic"}, "notes_on_the_results": {"notes": ["The remaining notes are on the crystal's structure and ground state.", "Another structure of this formula, one from OQMD in space group P4/mmm, lies 6 meV per atom below the crystal."]}, "run_times": {"this_property": ["Our DFT code, r²SCAN single point with Bader charges (12 atoms, 512 k-points, spin-polarised): 29 s on 16 vCPUs (AMD EPYC)."]}}